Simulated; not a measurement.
{"material": "amorphous SiO₂/largely crystalline HfO₂ with an oxide layer of U, at 3.6×10¹⁴ cations/cm²", "family": "thinner and thicker dipole layers between amorphous silica and largely crystalline hafnia", "design": {"dopant": "U", "codopant": null, "share": 50, "cations": 4}, "added_cations_1e14_per_cm2": {"U": 3.63}, "method": "Learned potentials made this structure. NEP89 quenched the two films, and PET-MAD relaxed them, and then, with every mass set to 25 u, melted the middle of the stack at 5000 K, held it at 3200 K for 4.5 ps, cooled it to 1400 K in 9 ps and then to 100 K, and relaxed it. r²SCAN at 500 eV (PAW, Γ point, dipole correction) then relaxed it for up to 12 steps, towards 0.12 eV/Å. Atoms tagged 0 stayed where the potentials put them, and those tagged 2 moved as one body. The undoped stacks' and crystalline oxides' values were calculated beforehand in the DFT code, with the same PAW files. A threshold shift is the vacuum step of a blank, which is the same stack with a layer of HfO₂, less this stack's. The blank's layer has as many cations as this one. What HSE06 adds to the blank is taken from a blank with eight. No cell was tested for whether bonds still join the silica to the hafnia.", "check_against_measurements": "At this dose the method failed its check. With La, Al and Y, mean shifts from the blank were 0.165 V off, where predicting no shift gives 0.166, though the three came out in the measured order. From the stack with no layer, which wasn't the check's zero, they were 0.05 V off. The measured values were interpolated or scaled from other doses, and the other elements and quantities are unchecked at this one. No measured shift was compared for U.", "limits": "There is no silicon channel, gate metal or fixed charge, and the layer was put at the interface by hand. The potentials have no explicit long-range electrostatics. PET-MAD's energies favour large dipoles more than r²SCAN's do, so it probably exaggerates differences between layers. The slab's free faces can set its gap. The melt's height is fixed by an assumed volume for each oxide, which the added thickness mostly repeats.", "note": "This is one small glass. Its step scatters from glass to glass by 0.6 to 1.2 V, depending on the layer, so only the mean of many is a prediction. A state's shares are as the DFT code divides it among the atoms, and another division would give other shares.", "zero_of_the_shifts": "The blank only adds HfO₂ to HfO₂, which should shift nothing, yet its vacuum step lies 0.21 ± 0.05 V from that of the stack with no layer, for an unknown cause. So the zero of these shifts is unsure by about that much, and those from the blank were mostly more negative than the measured ones.", "threshold_shift_of_all_cells_V": {"mean": -0.295, "standard_error": 0.068, "cells": 122, "mean_from_the_stack_with_no_layer": -0.094}, "r2SCAN": {"vacuum_step_hafnia_less_silica_eV": -1.399, "slab_gap_eV": 1.512, "highest_filled_state_shares": {"Si": 0.0, "O": 0.67, "Hf": 0.03, "U": 0.3}, "lowest_empty_state_shares": {"Si": 0.0, "O": 0.09, "Hf": 0.0, "U": 0.91}, "threshold_shift_V": -0.045, "largest_force_left_eV_per_angstrom": 0.112, "dopants": {"U": {"effective_coordination_number": 4.21, "oxygen_bond_angstrom": 1.97, "share_of_its_oxygens_on_Si": 0.33, "share_of_its_oxygens_on_Hf": 0.44}}, "Si_O_Si_bridges": 43, "oxygens_on_one_Si": 10, "O_O_bonds": 0}, "structure_from_the_learned_potentials": {"cell_angstrom": [10.5, 10.5, 28.0], "elements": "Si O O O O O O Si O Si O O Si O Si Si O O O O O O O Si O Si Si Si O Si O O Si O Si O O O Si Si O O O O O O Si Si O O O O O O Si Si O O O O O Si Si O O O O Si O Si O Si Hf O O Hf O O Hf Hf Hf O O Hf O O Hf O O O O O O Hf Hf O O Hf O O O O O O O O Hf O O Hf O O Hf Hf O O Hf O O O O O O Hf O Hf O O O Hf O O O Hf Hf Hf Hf O O O O O Hf Hf O O O O U O O U O O O U O U O O", "tags": "1110101010101110100110010101011000111110100101100001110011010011010000012111122211122211212122121112111211122212212212112221211112122121212122221111111111111111", "positions_angstrom": [[8.586, 3.516, 11.231], [2.899, 10.267, 10.832], [9.755, 8.453, 14.102], [4.388, 4.452, 5.918], [4.475, 9.619, 12.924], [7.135, 4.186, 5.85], [1.949, 2.719, 11.569], [8.097, 5.47, 6.226], [8.611, 1.936, 10.919], [2.338, 1.19, 5.662], [6.389, 1.279, 9.663], [5.652, 2.505, 7.295], [5.383, 7.32, 9.504], [6.868, 6.653, 9.721], [8.474, 7.73, 13.362], [0.326, 8.301, 8.287], [8.759, 7.793, 11.768], [5.387, 7.601, 7.895], [7.51, 8.94, 6.828], [6.639, 0.653, 12.234], [4.212, 3.971, 10.989], [2.685, 3.723, 7.63], [7.8, 0.941, 7.419], [1.06, 3.721, 10.636], [9.202, 10.196, 5.273], [7.43, 0.841, 10.85], [0.176, 9.542, 5.604], [3.455, 5.407, 11.097], [9.549, 5.746, 5.525], [3.487, 2.518, 11.038], [9.903, 0.368, 15.985], [5.148, 8.707, 5.633], [6.307, 1.23, 8.067], [0.181, 9.492, 7.219], [1.734, 9.12, 10.712], [8.2, 6.169, 13.743], [9.579, 8.152, 9.29], [4.193, 6.342, 9.997], [7.313, 5.277, 8.954], [5.132, 10.328, 5.89], [7.581, 2.124, 17.208], [1.743, 5.409, 5.69], [5.978, 4.854, 8.131], [1.908, 5.13, 10.607], [0.517, 6.892, 7.497], [3.411, 1.985, 9.478], [3.928, 5.654, 14.234], [0.481, 6.482, 5.923], [0.49, 7.967, 5.137], [2.345, 2.781, 5.204], [3.814, 0.568, 5.344], [5.127, 8.644, 10.46], [1.616, 8.624, 9.189], [10.108, 4.049, 11.227], [2.765, 4.144, 6.059], [6.256, 7.944, 6.565], [7.753, 4.226, 10.058], [3.582, 5.895, 12.658], [8.501, 5.274, 7.801], [4.256, 1.716, 12.182], [6.557, 0.323, 5.227], [7.849, 10.387, 6.158], [3.953, 9.132, 11.491], [8.178, 9.981, 10.422], [1.267, 0.123, 5.032], [0.958, 2.873, 9.227], [5.297, 0.058, 7.515], [2.272, 2.344, 8.375], [1.971, 1.234, 7.245], [5.749, 4.013, 6.741], [7.004, 6.656, 5.946], [9.272, 8.861, 10.703], [10.178, 2.11, 22.533], [5.548, 5.214, 14.186], [4.34, 5.786, 18.335], [3.659, 7.364, 17.205], [10.376, 0.156, 18.851], [3.78, 3.858, 22.959], [2.338, 7.357, 21.438], [4.929, 5.606, 22.525], [2.008, 2.906, 15.55], [2.338, 0.383, 19.332], [8.359, 7.336, 16.069], [10.177, 5.609, 22.541], [6.178, 5.608, 20.94], [6.22, 0.356, 22.907], [1.108, 2.053, 18.728], [2.081, 3.775, 19.348], [9.029, 7.36, 22.968], [2.074, 7.348, 19.293], [9.032, 0.366, 22.967], [2.048, 1.456, 17.034], [9.03, 3.857, 22.963], [4.927, 9.104, 22.531], [3.728, 0.265, 16.899], [0.928, 9.102, 20.956], [7.132, 4.879, 16.802], [8.976, 3.914, 17.361], [5.266, 9.987, 15.623], [0.972, 3.86, 22.906], [7.267, 7.32, 19.325], [4.517, 9.207, 18.247], [7.222, 3.963, 19.212], [3.456, 9.106, 21.143], [0.828, 3.703, 17.102], [3.082, 4.43, 14.847], [6.712, 8.485, 15.713], [8.708, 2.11, 21.144], [0.972, 0.359, 22.906], [7.594, 7.359, 21.434], [1.854, 6.372, 16.97], [3.78, 7.357, 22.958], [10.179, 9.108, 22.543], [6.284, 5.732, 18.496], [8.707, 9.111, 21.156], [3.452, 5.607, 21.142], [8.897, 0.572, 17.572], [0.935, 2.108, 20.95], [7.479, 9.615, 17.185], [2.402, 9.1, 17.045], [0.926, 5.612, 20.954], [3.459, 2.106, 21.149], [6.221, 3.864, 22.906], [6.38, 2.126, 18.789], [3.781, 0.355, 22.962], [6.367, 9.032, 18.806], [0.297, 5.998, 14.815], [9.635, 2.429, 18.517], [8.989, 3.76, 15.336], [7.595, 0.36, 21.439], [3.938, 6.95, 15.237], [8.706, 5.61, 21.153], [6.22, 7.354, 22.902], [1.25, 5.467, 18.639], [7.592, 3.86, 21.434], [1.291, 9.227, 18.784], [4.927, 2.107, 22.538], [5.858, 7.416, 17.184], [6.181, 2.114, 20.955], [3.656, 1.465, 15.132], [0.971, 7.359, 22.915], [6.181, 9.103, 20.949], [2.342, 3.857, 21.433], [2.344, 0.356, 21.435], [6.219, 2.409, 14.512], [0.834, 2.18, 14.252], [8.946, 0.781, 13.472], [4.731, 1.588, 18.005], [5.236, 0.873, 13.777], [9.846, 5.611, 18.072], [7.825, 3.748, 12.628], [7.331, 4.414, 14.519], [10.288, 8.376, 17.57], [2.658, 8.069, 11.572], [0.233, 9.494, 11.266], [10.391, 7.215, 16.05], [1.662, 9.949, 14.259], [0.07, 0.197, 13.931], [7.137, 8.556, 13.786], [7.296, 0.376, 19.314]]}, "structure_after_r2SCAN": {"cell_angstrom": [10.5, 10.5, 28.0], "elements": "Si O O O O O O Si O Si O O Si O Si Si O O O O O O O Si O Si Si Si O Si O O Si O Si O O O Si Si O O O O O O Si Si O O O O O O Si Si O O O O O Si Si O O O O Si O Si O Si Hf O O Hf O O Hf Hf Hf O O Hf O O Hf O O O O O O Hf Hf O O Hf O O O O O O O O Hf O O Hf O O Hf Hf O O Hf O O O O O O Hf O Hf O O O Hf O O O Hf Hf Hf Hf O O O O O Hf Hf O O O O U O O U O O O U O U O O", "tags": "1110101010101110100110010101011000111110100101100001110011010011010000012111122211122211212122121112111211122212212212112221211112122121212122221111111111111111", "positions_angstrom": [[8.653, 3.389, 11.141], [2.922, 10.164, 10.879], [10.046, 7.988, 14.01], [4.388, 4.452, 5.918], [4.616, 9.429, 12.885], [7.135, 4.186, 5.85], [2.008, 2.631, 11.575], [8.097, 5.47, 6.226], [8.712, 1.831, 10.723], [2.338, 1.19, 5.662], [6.412, 1.19, 9.67], [5.652, 2.505, 7.295], [5.412, 7.253, 9.483], [6.906, 6.621, 9.714], [8.711, 7.363, 13.28], [0.326, 8.301, 8.287], [8.919, 7.546, 11.686], [5.387, 7.601, 7.895], [7.51, 8.94, 6.828], [6.77, 0.653, 12.231], [4.291, 3.834, 10.991], [2.685, 3.723, 7.63], [7.8, 0.941, 7.419], [1.117, 3.655, 10.67], [9.202, 10.196, 5.273], [7.514, 0.755, 10.799], [0.176, 9.542, 5.604], [3.556, 5.283, 11.1], [9.549, 5.746, 5.525], [3.537, 2.393, 11.037], [10.112, -0.077, 15.839], [5.148, 8.707, 5.633], [6.307, 1.23, 8.067], [0.181, 9.492, 7.219], [1.786, 8.999, 10.693], [8.43, 5.782, 13.54], [9.575, 8.133, 9.254], [4.269, 6.23, 9.999], [7.332, 5.242, 8.952], [5.132, 10.328, 5.89], [7.882, 1.661, 17.078], [1.743, 5.409, 5.69], [5.978, 4.854, 8.131], [1.989, 5.044, 10.66], [0.517, 6.892, 7.497], [3.411, 1.912, 9.462], [4.146, 5.382, 14.19], [0.481, 6.482, 5.923], [0.49, 7.967, 5.137], [2.345, 2.781, 5.204], [3.814, 0.568, 5.344], [5.148, 8.577, 10.417], [1.647, 8.584, 9.158], [10.152, 3.968, 11.247], [2.765, 4.144, 6.059], [6.256, 7.944, 6.565], [7.79, 4.178, 10.044], [3.743, 5.759, 12.658], [8.501, 5.274, 7.801], [4.295, 1.552, 12.18], [6.557, 0.323, 5.227], [7.849, 10.387, 6.158], [3.992, 9.012, 11.471], [8.18, 9.829, 10.506], [1.267, 0.123, 5.032], [0.974, 2.852, 9.244], [5.297, 0.058, 7.515], [2.272, 2.344, 8.375], [1.971, 1.234, 7.245], [5.749, 4.013, 6.741], [7.004, 6.656, 5.946], [9.31, 8.734, 10.714], [10.514, 1.654, 22.396], [5.772, 4.99, 14.13], [4.631, 5.318, 18.251], [3.892, 6.94, 17.218], [10.672, -0.245, 18.754], [4.116, 3.403, 22.822], [2.673, 6.901, 21.301], [5.264, 5.151, 22.389], [2.233, 2.576, 15.45], [2.646, -0.071, 19.17], [8.529, 6.924, 15.91], [10.512, 5.153, 22.404], [6.514, 5.152, 20.804], [6.556, -0.099, 22.77], [1.37, 1.608, 18.626], [2.37, 3.333, 19.199], [9.364, 6.904, 22.831], [2.408, 6.899, 19.148], [9.367, -0.09, 22.831], [2.314, 1.093, 16.919], [9.365, 3.402, 22.826], [5.262, 8.649, 22.394], [3.95, -0.144, 16.86], [1.263, 8.646, 20.819], [7.421, 4.467, 16.682], [9.272, 3.451, 17.218], [5.456, 9.676, 15.517], [1.307, 3.405, 22.769], [7.586, 6.88, 19.192], [4.788, 8.792, 18.16], [7.55, 3.515, 19.066], [3.791, 8.65, 21.007], [1.017, 3.307, 16.984], [3.318, 4.124, 14.753], [6.815, 8.091, 15.593], [9.043, 1.654, 21.007], [1.307, -0.097, 22.769], [7.929, 6.903, 21.297], [2.068, 5.955, 16.861], [4.115, 6.901, 22.821], [10.514, 8.653, 22.406], [6.572, 5.292, 18.405], [9.042, 8.655, 21.02], [3.788, 5.152, 21.006], [9.166, 0.092, 17.462], [1.27, 1.652, 20.813], [7.69, 9.194, 17.02], [2.646, 8.68, 16.976], [1.262, 5.156, 20.817], [3.794, 1.65, 21.012], [6.556, 3.408, 22.769], [6.694, 1.679, 18.66], [4.116, -0.101, 22.825], [6.653, 8.581, 18.678], [0.309, 5.436, 14.893], [9.904, 1.982, 18.398], [9.154, 3.296, 15.174], [7.93, -0.096, 21.303], [4.194, 6.649, 15.227], [9.041, 5.154, 21.016], [6.555, 6.898, 22.765], [1.494, 5.018, 18.526], [7.927, 3.405, 21.297], [1.532, 8.785, 18.678], [5.262, 1.652, 22.402], [6.11, 6.991, 17.134], [6.516, 1.658, 20.819], [3.887, 1.182, 15.062], [1.306, 6.904, 22.779], [6.516, 8.648, 20.812], [2.678, 3.401, 21.296], [2.679, -0.1, 21.298], [6.362, 2.214, 14.512], [1.081, 1.808, 14.184], [9.244, 0.307, 13.21], [5.034, 1.167, 17.897], [5.374, 0.683, 13.736], [10.09, 5.203, 17.939], [7.861, 3.425, 12.544], [7.536, 4.108, 14.453], [10.472, 8.007, 17.515], [2.71, 7.933, 11.533], [0.29, 9.345, 11.273], [10.565, 6.806, 16.001], [1.921, 9.595, 14.299], [0.337, -0.212, 13.819], [7.392, 8.201, 13.725], [7.608, -0.084, 19.179]]}, "run_times": ["melt and quench of 2 cells with the learned potential PET-MAD, 64 runs (160 atoms): 1,976 to 4,891 s each on 4 vCPUs (AMD EPYC, Intel Xeon).", "r²SCAN relaxation, 128 runs (160 atoms): 357 to 4,882 s each on 16 vCPUs (AMD EPYC, Intel Xeon).", "HSE06 single point, 4 runs (160 atoms): 571 to 777 s each on 16 vCPUs (AMD EPYC)."]}